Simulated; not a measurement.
{"formula": "SrZnHf2N4", "space_group": "Cmcm", "property": "infrared spectrum", "method": {"name": "r²SCAN, from the harmonic vibrations at Γ and the Born charges", "program": "dft", "known_error": "In our tests of r²SCAN on 200 measured infrared and Raman lines of 41 crystals, half of the frequencies were within 1.6% and nine in ten within 7%, soft ones worst, but no intensity was compared with a measurement."}, "notes": ["By symmetry, the optical modes are 7Ag + 5B1g + 2B2g + 7B3g, seen in Raman spectra alone; 8B1u + 8B2u + 5B3u, seen in infrared spectra alone; and 3Au, seen in neither.", "Only a few kinds of bond are examined in naming a mode's motion, so it may also stretch others.", "The lines are at their harmonic, transverse frequencies. Stability away from Γ wasn't calculated. Intensities are areas, averaged over directions and for a mole of the formula as it's written. A relative one has the largest as 100, and is null where symmetry forbids the line. Brackets give the direction of the field that is absorbed. Only the main shares of the kinetic energy are given.", "The values leave out spin–orbit coupling."], "values": {"infrared_active_lines": 21, "strongest_line_cm-1": 198, "its_intensity_km_per_mol": 2169, "total_intensity_km_per_mol": 13408, "highest_polar_longitudinal_frequency_cm-1": 788, "lines": [{"frequency_cm-1": 54, "symmetry": "B1u (∥ c)", "relative_intensity": 4, "raman_active": false, "kinetic_energy": "Hf 93%"}, {"frequency_cm-1": 65, "symmetry": "Au", "relative_intensity": null, "raman_active": false, "kinetic_energy": "Hf 99%"}, {"frequency_cm-1": 67, "symmetry": "B1g", "relative_intensity": null, "raman_active": true, "kinetic_energy": "Hf 88%"}, {"frequency_cm-1": 82, "symmetry": "B2g", "relative_intensity": null, "raman_active": true, "kinetic_energy": "Hf 100%"}, {"frequency_cm-1": 92, "symmetry": "B3u (∥ a)", "relative_intensity": 44, "raman_active": false, "kinetic_energy": "Sr 50%, Hf 32%, N 15%"}, {"frequency_cm-1": 99, "symmetry": "B3g", "relative_intensity": null, "raman_active": true, "kinetic_energy": "Sr 69%, Hf 29%"}, {"frequency_cm-1": 102, "symmetry": "B2u (∥ b)", "relative_intensity": 9, "raman_active": false, "kinetic_energy": "Hf 47%, Zn 25%, Sr 20%"}, {"frequency_cm-1": 102, "symmetry": "Ag", "relative_intensity": null, "raman_active": true, "kinetic_energy": "Sr 46%, Zn 42%"}, {"frequency_cm-1": 113, "symmetry": "B1g", "relative_intensity": null, "raman_active": true, "kinetic_energy": "Sr 85%"}, {"frequency_cm-1": 117, "symmetry": "B1u (∥ c)", "relative_intensity": 6, "raman_active": false, "kinetic_energy": "Sr 79%"}, {"frequency_cm-1": 133, "symmetry": "B2u (∥ b)", "relative_intensity": 1, "raman_active": false, "kinetic_energy": "Hf 74%"}, {"frequency_cm-1": 146, "symmetry": "B1u (∥ c)", "relative_intensity": 44, "raman_active": false, "kinetic_energy": "N 79%"}, {"frequency_cm-1": 153, "symmetry": "Ag", "relative_intensity": null, "raman_active": true, "kinetic_energy": "Hf 87%"}, {"frequency_cm-1": 156, "symmetry": "B3g", "relative_intensity": null, "raman_active": true, "kinetic_energy": "Hf 67%, Sr 29%"}, {"frequency_cm-1": 174, "symmetry": "B3u (∥ a)", "relative_intensity": 68, "raman_active": false, "kinetic_energy": "Zn 38%, Sr 33%, N 26%"}, {"frequency_cm-1": 182, "symmetry": "B1g", "relative_intensity": null, "raman_active": true, "kinetic_energy": "Zn 79%"}, {"frequency_cm-1": 191, "symmetry": "Au", "relative_intensity": null, "raman_active": false, "kinetic_energy": "N 100%"}, {"frequency_cm-1": 198, "symmetry": "B3u (∥ a)", "relative_intensity": 100, "raman_active": false, "kinetic_energy": "N 58%, Zn 39%"}, {"frequency_cm-1": 210, "symmetry": "Ag", "relative_intensity": null, "raman_active": true, "kinetic_energy": "Hf 74%, Zn 20%"}, {"frequency_cm-1": 211, "symmetry": "B3g", "relative_intensity": null, "raman_active": true, "kinetic_energy": "Hf 77%, Zn 21%"}, {"frequency_cm-1": 223, "symmetry": "B2u (∥ b)", "relative_intensity": 55, "raman_active": false, "kinetic_energy": "Sr 47%, Zn 26%, N 26%"}, {"frequency_cm-1": 254, "symmetry": "B3g", "relative_intensity": null, "raman_active": true, "kinetic_energy": "Zn 70%, Hf 27%"}, {"frequency_cm-1": 259, "symmetry": "Ag", "relative_intensity": null, "raman_active": true, "kinetic_energy": "Sr 36%, Zn 30%, Hf 29%"}, {"frequency_cm-1": 266, "symmetry": "B1u (∥ c)", "relative_intensity": 65, "raman_active": false, "kinetic_energy": "N 65%, Zn 34%"}, {"frequency_cm-1": 277, "symmetry": "B1u (∥ c)", "relative_intensity": 14, "raman_active": false, "kinetic_energy": "N 53%, Zn 32%"}, {"frequency_cm-1": 290, "symmetry": "B2u (∥ b)", "relative_intensity": 73, "raman_active": false, "kinetic_energy": "N 69%, Zn 19%"}, {"frequency_cm-1": 384, "symmetry": "B2u (∥ b)", "relative_intensity": 46, "raman_active": false, "kinetic_energy": "N 89%"}, {"frequency_cm-1": 397, "symmetry": "B3g", "relative_intensity": null, "raman_active": true, "kinetic_energy": "N 97%"}, {"frequency_cm-1": 406, "symmetry": "B1u (∥ c)", "relative_intensity": 0, "raman_active": false, "kinetic_energy": "N 91%"}, {"frequency_cm-1": 411, "symmetry": "Au", "relative_intensity": null, "raman_active": false, "kinetic_energy": "N 99%"}, {"frequency_cm-1": 413, "symmetry": "B3u (∥ a)", "relative_intensity": 2, "raman_active": false, "kinetic_energy": "N 99%"}, {"frequency_cm-1": 416, "symmetry": "B1g", "relative_intensity": null, "raman_active": true, "kinetic_energy": "N 99%"}, {"frequency_cm-1": 419, "symmetry": "B2g", "relative_intensity": null, "raman_active": true, "kinetic_energy": "N 100%"}, {"frequency_cm-1": 445, "symmetry": "Ag", "relative_intensity": null, "raman_active": true, "kinetic_energy": "N 93%"}, {"frequency_cm-1": 462, "symmetry": "B3g", "relative_intensity": null, "raman_active": true, "kinetic_energy": "N 98%"}, {"frequency_cm-1": 527, "symmetry": "B2u (∥ b)", "relative_intensity": 3, "raman_active": false, "kinetic_energy": "N 96%"}, {"frequency_cm-1": 528, "symmetry": "B1u (∥ c)", "relative_intensity": 16, "raman_active": false, "kinetic_energy": "N 97%"}, {"frequency_cm-1": 532, "symmetry": "Ag", "relative_intensity": null, "raman_active": true, "kinetic_energy": "N 97%"}, {"frequency_cm-1": 567, "symmetry": "B2u (∥ b)", "relative_intensity": 5, "raman_active": false, "kinetic_energy": "N 99%"}, {"frequency_cm-1": 617, "symmetry": "B3u (∥ a)", "relative_intensity": 19, "raman_active": false, "kinetic_energy": "N 92%", "motion": "stretches Zn–N"}, {"frequency_cm-1": 619, "symmetry": "B1g", "relative_intensity": null, "raman_active": true, "kinetic_energy": "N 92%", "motion": "stretches Zn–N"}, {"frequency_cm-1": 699, "symmetry": "B1u (∥ c)", "relative_intensity": 34, "raman_active": false, "kinetic_energy": "N 97%", "motion": "stretches Zn–N"}, {"frequency_cm-1": 733, "symmetry": "B3g", "relative_intensity": null, "raman_active": true, "kinetic_energy": "N 96%", "motion": "stretches Zn–N"}, {"frequency_cm-1": 741, "symmetry": "Ag", "relative_intensity": null, "raman_active": true, "kinetic_energy": "N 99%", "motion": "stretches Zn–N"}, {"frequency_cm-1": 770, "symmetry": "B2u (∥ b)", "relative_intensity": 10, "raman_active": false, "kinetic_energy": "N 97%", "motion": "stretches Zn–N"}]}, "structure": {"cell": {"a": 3.307, "b": 11.067, "c": 11.354}, "sites": [["Sr", "4c", 0, 0.1017, 0.25], ["Zn", "4c", 0, 0.834, 0.25], ["Hf", "8f", 0, 0.3661, 0.0506], ["N", "4a", 0, 0, 0], ["N", "4c", 0, 0.4301, 0.25], ["N", "8f", 0, 0.2585, 0.6022]], "relaxed_in": "r²SCAN", "starting_structure": "a calculated one from the Alexandria database"}, "ground_state": {"method": "r²SCAN", "program": "dft", "energy_above_hull_meV_per_atom": 0, "magnetic_order": "none"}, "notes_on_the_results": {"notes": ["The Born charges, as means over directions and each element's atoms, are 2.51 for Sr, 1.39 for Zn, 5.42 for Hf and −3.69 for N. A line's dipole needn't follow from the mean Born charges, since their principal values run from 0.99 to 1.64 for Zn and from −5.39 to −1.96 for N.", "The remaining notes are on the crystal's structure and ground state.", "At its size, the gap in r²SCAN is typically 20 to 40% too narrow, by our tests, and can be under half the real one."]}, "run_times": {"this_property": ["r²SCAN DFPT Γ-point phonons, permittivity and Born charges with their ground state (16 atoms, 180 k-points, further k-points of its own for the field's response): 2.4 min on 16 vCPUs (AMD EPYC)."]}}